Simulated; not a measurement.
{"formula": "BaMg2Ag", "space_group": "R3m", "property": "plasma frequency and Fermi velocity", "method": {"name": "r²SCAN", "program": "The DFT code and BoltzTraP2 26.3.1", "known_error": "In our tests on 28 metals, its plasma frequencies missed the measured ones by 13% in the median and were mostly too high, most of all in the magnets Fe and FeSn, at 1.7 and 2.6 times the measured."}, "notes": ["BoltzTraP2 interpolated the bands from 198 irreducible k-points. The sums over the Fermi surface are at 300 K, without spin–orbit coupling. The plasma frequency is Drude's, unscreened. All electrons are taken to have one mean free path λ, which isn't calculated. Correlations that make electrons heavier are left out.", "These are the figures of the magnetic order that is given, and can change much with that order."], "caution": "The crystal's structure or ground state is in some doubt; see the notes after the results.", "structure": {"cell": {"a": 4.938, "c": 17.931}, "sites": [["Ba", "3a", 0, 0, 0], ["Mg", "3a", 0, 0, 0.1955], ["Mg", "3a", 0, 0, 0.4787], ["Ag", "3a", 0, 0, 0.8113]], "relaxed_in": "r²SCAN", "starting_structure": "a calculated one from the Alexandria database"}, "values": {"plasma_frequency_eV": 4.3, "rms_fermi_velocity_1e5_m_per_s": 6.28, "resistivity_times_mean_free_path_1e-16_ohm_m2": 19.1, "lowest_plasma_frequency_eV": 2.82, "highest_plasma_frequency_eV": 4.88, "resistivity_times_mean_free_path_along_best_axis_1e-16_ohm_m2": 15.9, "resistivity_times_mean_free_path_along_worst_axis_1e-16_ohm_m2": 32.0, "spin_polarisation_of_current_percent": -15}, "ground_state": {"method": "r²SCAN", "program": "dft", "energy_above_hull_meV_per_atom": 66, "magnetic_order": "ferromagnetic", "kind_of_order_is_decided_in_this_method": false}, "notes_on_the_results": {"notes": ["The plasma frequency is 4.88 eV in the ab plane and 2.82 along c, with a root mean square of 4.30.", "The resistivity times λ is 15.9 × 10⁻¹⁶ Ω m² in the ab plane and 32.0 along c, with a harmonic mean of 19.1.", "The mean plasma frequency is 2.81 eV for the majority spin and 3.26 eV for the minority spin, which add in squares. In these sums the two spins have 0.24 and 0.33 states per eV and atom, with root-mean-square velocities of 6.30 and 6.27 × 10⁵ m/s. With one relaxation time, the current's spin polarisation is 15%, in favour of the minority spin.", "The remaining notes are on the crystal's structure and ground state.", "The crystal lies 66 meV per atom above another structure of this formula, one from Alexandria in space group Cmcm.", "The magnetic order is undecided, since no order with opposed spins was tried. DFT often gives a metal weak moments that the real one lacks, so this one's may not be real."]}, "run_times": {"this_property": ["r²SCAN single point with band energies, 3 runs (4 atoms, 1,936 k-points, spin-polarised): from 37 s (bands at 320 k-points) to 67 s (bands at 72 k-points) on 16 vCPUs (Intel Xeon), summing to 2.4 min.", "BoltzTraP2, band interpolation and Boltzmann transport, 2 runs (4 atoms, 7 bands): 13 s (198 irreducible k-points) and 15 s (72 irreducible k-points) on 4 vCPUs (AMD EPYC).", "Together these used 40 vCPU-minutes."]}}